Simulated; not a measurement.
{"material": "amorphous SiO₂/largely crystalline HfO₂ with an oxide layer of 75% Al and 25% Ti", "family": "dipole layers between amorphous silica and largely crystalline hafnia", "design": {"dopant": "Al", "codopant": "Ti", "share": 25}, "added_cations_1e14_per_cm2": {"Al": 5.44, "Ti": 1.81}, "method": "Learned potentials made this structure. NEP89 quenched the two films, and PET-MAD relaxed them, and then, with every mass set to 25 u, melted the middle of the stack at 5000 K, held it at 3200 K for 4.5 ps, cooled it to 1400 K in 9 ps and then to 100 K, and relaxed it. r²SCAN at 500 eV (PAW, Γ point, dipole correction) then relaxed it for up to 12 steps, towards 0.12 eV/Å. Atoms tagged 0 stayed where the potentials put them, and those tagged 2 moved as one body. The undoped stacks' and crystalline oxides' values were calculated beforehand in the DFT code, with the same PAW files. A threshold shift is the vacuum step of a blank, which is the same stack with a layer of HfO₂, less this stack's.", "check_against_measurements": "This method missed its check: for six elements, differences between mean shifts were 0.32 V off, where 0.25 was allowed and predicting no change gives 0.44. That supports a large change's direction, and not its size. The other quantities are unchecked. Measured with Al alone, in other stacks: +40 mV for each 10¹⁴/cm² (Suarez-Segovia et al., IEEE Electron Device Letters), and +0.12 V for 0.56 nm of its oxide (Zheng et al., IEEE Transactions on Electron Devices, 2022). Measured with Ti alone, in other stacks: about +0.25 V for 1 nm of its oxide (Maeng et al., Applied Physics Letters 96, 082905, 2010).", "limits": "There is no silicon channel, gate metal or fixed charge, and the layer was put at the interface by hand. The potentials have no explicit long-range electrostatics. PET-MAD's energies favour large dipoles more than r²SCAN's do, so it probably exaggerates differences between layers. The slab's free faces can set its gap. The melt's height is fixed by an assumed volume for each oxide, which the added thickness mostly repeats.", "note": "This is one small glass. Its step scatters from glass to glass by 0.6 to 1.2 V, depending on the layer, so only the mean of many is a prediction. A state's shares are as the DFT code divides it among the atoms, and another division would give other shares.", "zero_of_the_shifts": "The blank only adds HfO₂ to HfO₂, which should shift nothing, yet its vacuum step lies 0.26 ± 0.05 V from that of the stack with no layer, for an unknown cause. So the zero of these shifts is unsure by about that much, and those from the blank were mostly more negative than the measured ones.", "threshold_shift_of_all_cells_V": {"mean": 0.167, "standard_error": 0.069, "cells": 128, "mean_from_the_stack_with_no_layer": 0.431}, "r2SCAN": {"vacuum_step_hafnia_less_silica_eV": -1.465, "slab_gap_eV": 3.206, "highest_filled_state_shares": {"Si": 0.0, "O": 0.95, "Hf": 0.05, "Ti": 0.0, "Al": 0.0}, "lowest_empty_state_shares": {"Si": 0.0, "O": 0.19, "Hf": 0.03, "Ti": 0.78, "Al": 0.0}, "threshold_shift_V": -0.937, "largest_force_left_eV_per_angstrom": 0.102, "dopants": {"Al": {"effective_coordination_number": 4.52, "oxygen_bond_angstrom": 1.831, "share_of_its_oxygens_on_Si": 0.3, "share_of_its_oxygens_on_Hf": 0.7}, "Ti": {"effective_coordination_number": 4.46, "oxygen_bond_angstrom": 1.888, "share_of_its_oxygens_on_Si": 0.22, "share_of_its_oxygens_on_Hf": 0.67}}, "Si_O_Si_bridges": 41, "oxygens_on_one_Si": 14, "O_O_bonds": 0}, "structure_from_the_learned_potentials": {"cell_angstrom": [10.5, 10.5, 29.0], "elements": "Si O O O O O Si Si Si O O Si O O O O Si O Si O O Si Si O O O Si O O Si O O Si Si O Si O Si O O Si Si Si O O O O O Si O O O O O O O O O Si O O O Si O Si O Si O O O Si O Hf Hf Hf O O O O O O O O O O O O Hf Hf Hf O O Hf Hf Hf O Hf Hf O Hf Hf O O O O O Hf O O O Hf Hf O Hf O O O Hf O Hf O O O O O O O O Hf O O O O O O Hf Hf Hf O Hf O O O O O O O O Ti Al O O O Ti O Al O O Al Al Al O O Al O", "tags": "111000101110100101011000000101000111100011001001010100101011011010010101222211222112211111121122212121211122111121112212211112222212212122211122111111111111111111111", "positions_angstrom": [[9.185, 5.489, 11.694], [8.999, 5.373, 10.098], [5.173, 0.64, 10.415], [1.648, 9.165, 5.858], [3.771, 7.743, 5.48], [7.476, 1.032, 6.121], [2.553, 3.735, 11.212], [8.667, 5.42, 8.534], [7.196, 6.726, 13.496], [6.892, 2.734, 15.065], [3.928, 5.88, 14.275], [5.131, 8.196, 6.267], [9.582, 3.8, 14.912], [7.151, 5.95, 8.415], [3.136, 3.356, 7.424], [6.034, 7.55, 12.718], [9.757, 3.975, 6.512], [7.839, 1.345, 18.222], [4.71, 3.02, 7.396], [3.711, 2.628, 11.112], [1.933, 4.114, 9.748], [0.182, 9.459, 6.474], [2.316, 7.725, 6.177], [6.136, 0.165, 8.144], [9.752, 8.157, 6.137], [8.655, 4.036, 7.701], [6.038, 0.501, 6.584], [1.776, 9.292, 10.963], [9.465, 2.635, 5.707], [8.471, 2.536, 14.83], [4.958, 1.707, 6.458], [1.26, 6.576, 5.758], [10.224, 6.617, 6.322], [3.0, 8.384, 11.43], [3.161, 5.117, 11.783], [5.116, 2.254, 10.457], [7.754, 5.631, 12.45], [5.891, 5.716, 7.426], [1.317, 1.88, 8.725], [0.708, 3.971, 7.229], [6.381, 10.322, 9.679], [2.796, 5.949, 13.108], [0.189, 0.71, 8.884], [9.818, 6.382, 7.894], [6.573, 10.173, 12.73], [0.458, 9.828, 8.05], [9.933, 0.17, 5.758], [7.783, 0.427, 10.223], [9.016, 1.282, 6.475], [1.593, 0.547, 12.911], [6.062, 6.858, 6.252], [0.051, 0.565, 10.506], [9.345, 1.273, 8.095], [4.539, 5.926, 8.317], [3.55, 7.56, 10.155], [2.402, 7.455, 7.787], [10.068, 6.809, 12.143], [9.585, 5.311, 5.584], [0.769, 10.284, 11.774], [2.462, 7.434, 12.632], [4.741, 8.423, 7.838], [4.201, 9.223, 12.097], [9.875, 8.004, 13.241], [5.104, 2.772, 8.94], [5.794, 8.958, 11.984], [5.697, 9.625, 5.761], [1.774, 3.389, 8.294], [9.904, 4.163, 12.158], [5.662, 4.224, 6.826], [1.706, 3.028, 12.41], [3.788, 7.325, 8.594], [6.231, 8.856, 10.388], [4.323, 4.495, 23.08], [7.823, 9.748, 23.098], [6.073, 1.831, 21.983], [7.823, 0.716, 21.706], [0.885, 7.479, 17.741], [2.736, 4.509, 19.29], [6.075, 8.453, 23.467], [4.324, 3.242, 21.495], [7.827, 8.497, 21.512], [6.223, 4.622, 19.487], [2.85, 9.478, 16.149], [6.071, 5.642, 23.512], [6.07, 0.396, 23.519], [6.347, 2.69, 11.415], [1.184, 4.277, 17.121], [2.479, 6.145, 18.07], [2.064, 0.46, 17.578], [4.329, 8.482, 19.413], [2.591, 9.647, 19.012], [4.323, 0.715, 21.698], [2.581, 4.465, 15.505], [7.604, 6.342, 19.084], [4.322, 9.749, 23.095], [0.823, 0.716, 21.698], [0.823, 4.496, 23.085], [7.856, 3.059, 19.38], [4.325, 8.495, 21.511], [7.522, 1.219, 12.0], [7.822, 4.495, 23.083], [1.513, 5.209, 13.873], [2.573, 0.399, 23.516], [3.213, 1.775, 16.755], [5.947, 1.908, 19.873], [2.407, 6.639, 16.051], [2.575, 7.085, 21.992], [9.57, 3.203, 23.458], [9.695, 2.445, 19.904], [9.259, 1.712, 16.034], [4.61, 3.521, 19.317], [0.565, 8.505, 19.451], [9.576, 8.455, 23.468], [5.041, 6.488, 15.938], [4.179, 7.21, 17.878], [8.38, 7.802, 13.846], [7.824, 5.97, 21.7], [9.572, 1.834, 21.987], [10.09, 10.123, 19.025], [9.574, 7.086, 21.993], [2.575, 5.644, 23.513], [2.488, 7.247, 19.853], [9.453, 7.236, 19.794], [5.716, 9.694, 18.501], [2.513, 1.936, 19.696], [2.574, 3.204, 23.45], [0.818, 3.243, 21.501], [9.574, 0.398, 23.52], [2.573, 1.832, 21.981], [7.822, 3.243, 21.498], [4.108, 4.808, 16.837], [9.573, 5.644, 23.513], [0.825, 5.968, 21.699], [1.31, 2.724, 14.854], [0.823, 8.494, 21.511], [1.064, 3.16, 19.283], [0.823, 9.75, 23.094], [6.074, 7.086, 21.991], [6.072, 3.201, 23.452], [4.989, 2.271, 15.667], [5.435, 2.617, 17.678], [5.986, 7.283, 19.944], [4.324, 5.968, 21.694], [2.573, 8.456, 23.465], [0.565, 1.899, 17.715], [3.715, 3.222, 14.38], [5.375, 8.5, 15.682], [8.62, 4.668, 18.566], [1.336, 8.297, 16.021], [6.556, 8.863, 17.038], [5.641, 0.425, 16.38], [4.026, 0.806, 14.356], [8.165, 9.526, 16.925], [9.292, 0.248, 17.456], [6.593, 6.049, 14.826], [0.398, 3.76, 13.493], [0.39, 7.982, 14.531], [0.484, 9.942, 16.632], [4.399, 9.974, 15.443], [0.158, 2.912, 16.241], [2.578, 1.812, 13.686], [10.056, 9.43, 12.48], [6.848, 7.112, 17.407], [6.087, 0.966, 18.165], [8.764, 1.826, 13.404]]}, "structure_after_r2SCAN": {"cell_angstrom": [10.5, 10.5, 29.0], "elements": "Si O O O O O Si Si Si O O Si O O O O Si O Si O O Si Si O O O Si O O Si O O Si Si O Si O Si O O Si Si Si O O O O O Si O O O O O O O O O Si O O O Si O Si O Si O O O Si O Hf Hf Hf O O O O O O O O O O O O Hf Hf Hf O O Hf Hf Hf O Hf Hf O Hf Hf O O O O O Hf O O O Hf Hf O Hf O O O Hf O Hf O O O O O O O O Hf O O O O O O Hf Hf Hf O Hf O O O O O O O O Ti Al O O O Ti O Al O O Al Al Al O O Al O", "tags": "111000101110100101011000000101000111100011001001010100101011011010010101222211222112211111121122212121211122111121112212211112222212212122211122111111111111111111111", "positions_angstrom": [[9.07, 5.452, 11.679], [8.961, 5.405, 10.088], [5.107, 0.623, 10.399], [1.648, 9.165, 5.858], [3.771, 7.743, 5.48], [7.476, 1.032, 6.121], [2.478, 3.682, 11.18], [8.667, 5.42, 8.534], [7.02, 6.648, 13.449], [6.745, 2.483, 14.532], [3.731, 5.775, 14.275], [5.131, 8.196, 6.267], [9.385, 3.715, 14.74], [7.151, 5.95, 8.415], [3.136, 3.356, 7.424], [5.875, 7.478, 12.652], [9.757, 3.975, 6.512], [7.475, 1.109, 18.124], [4.71, 3.02, 7.396], [3.626, 2.574, 11.069], [1.881, 4.129, 9.735], [0.182, 9.459, 6.474], [2.316, 7.725, 6.177], [6.136, 0.165, 8.144], [9.752, 8.157, 6.137], [8.655, 4.036, 7.701], [6.038, 0.501, 6.584], [1.643, 9.224, 10.961], [9.465, 2.635, 5.707], [8.357, 2.401, 14.593], [4.958, 1.707, 6.458], [1.26, 6.576, 5.758], [10.224, 6.617, 6.322], [2.894, 8.35, 11.411], [3.086, 5.048, 11.778], [5.053, 2.238, 10.442], [7.628, 5.568, 12.415], [5.891, 5.716, 7.426], [1.317, 1.88, 8.725], [0.708, 3.971, 7.229], [6.321, 10.299, 9.677], [2.653, 5.891, 13.066], [0.189, 0.71, 8.884], [9.818, 6.382, 7.894], [6.445, 10.115, 12.741], [0.458, 9.828, 8.05], [9.933, 0.17, 5.758], [7.71, 0.396, 10.266], [9.016, 1.282, 6.475], [1.392, 0.464, 12.915], [6.062, 6.858, 6.252], [-0.007, 0.558, 10.485], [9.345, 1.273, 8.095], [4.539, 5.926, 8.317], [3.501, 7.543, 10.152], [2.402, 7.455, 7.787], [9.953, 6.746, 12.172], [9.585, 5.311, 5.584], [0.61, 10.215, 11.744], [2.37, 7.386, 12.609], [4.741, 8.423, 7.838], [4.082, 9.211, 12.078], [9.678, 7.98, 13.195], [5.104, 2.772, 8.94], [5.674, 8.915, 11.961], [5.697, 9.625, 5.761], [1.774, 3.389, 8.294], [9.764, 4.084, 12.054], [5.662, 4.224, 6.826], [1.592, 2.95, 12.341], [3.788, 7.325, 8.594], [6.136, 8.834, 10.375], [3.82, 4.383, 22.823], [7.32, 9.635, 22.841], [5.569, 1.718, 21.726], [7.32, 0.603, 21.448], [0.487, 7.347, 17.551], [2.293, 4.37, 19.104], [5.571, 8.341, 23.21], [3.82, 3.13, 21.238], [7.323, 8.385, 21.255], [5.728, 4.515, 19.238], [2.631, 9.546, 16.155], [5.567, 5.53, 23.255], [5.566, 0.284, 23.262], [6.26, 2.682, 11.414], [0.837, 4.255, 16.922], [2.076, 6.049, 17.938], [1.878, 0.5, 17.634], [3.94, 8.404, 19.201], [2.145, 9.563, 18.956], [3.82, 0.602, 21.441], [2.336, 4.423, 15.426], [7.191, 6.234, 18.934], [3.819, 9.637, 22.838], [0.319, 0.604, 21.441], [0.319, 4.384, 22.828], [7.325, 2.992, 19.041], [3.822, 8.382, 21.254], [7.387, 1.176, 12.016], [7.318, 4.383, 22.826], [1.337, 5.131, 13.752], [2.069, 0.287, 23.259], [3.388, 1.813, 17.195], [5.37, 1.784, 19.525], [2.106, 6.594, 15.918], [2.071, 6.973, 21.735], [9.066, 3.091, 23.201], [9.196, 2.412, 19.614], [8.972, 1.664, 15.921], [4.156, 3.372, 18.794], [0.115, 8.448, 19.203], [9.072, 8.343, 23.211], [4.844, 6.409, 15.924], [3.776, 7.139, 17.704], [8.191, 7.743, 13.802], [7.32, 5.858, 21.443], [9.069, 1.721, 21.73], [9.549, 10.045, 18.998], [9.071, 6.974, 21.736], [2.071, 5.532, 23.256], [2.036, 7.148, 19.636], [9.008, 7.13, 19.555], [5.318, 9.602, 18.269], [1.949, 1.765, 19.51], [2.071, 3.091, 23.193], [0.315, 3.131, 21.244], [9.07, 0.286, 23.262], [2.07, 1.72, 21.724], [7.319, 3.131, 21.241], [3.797, 4.702, 16.86], [9.069, 5.531, 23.256], [0.321, 5.856, 21.442], [1.126, 2.643, 14.792], [0.32, 8.382, 21.254], [0.578, 3.108, 19.13], [0.319, 9.638, 22.837], [5.57, 6.974, 21.734], [5.568, 3.089, 23.195], [4.96, 2.201, 15.471], [5.711, 2.728, 17.311], [5.523, 7.187, 19.706], [3.821, 5.856, 21.437], [2.07, 8.344, 23.208], [0.316, 1.844, 17.524], [3.527, 3.15, 14.402], [5.065, 8.402, 15.514], [8.165, 4.606, 18.312], [1.114, 8.292, 15.977], [6.265, 8.827, 16.849], [5.465, 0.321, 16.169], [3.761, 0.769, 14.32], [7.904, 9.4, 16.725], [8.94, 0.157, 17.377], [6.385, 5.963, 14.758], [0.241, 3.663, 13.374], [0.204, 8.049, 14.462], [0.272, 9.846, 16.76], [4.138, 9.894, 15.32], [-0.117, 2.867, 16.105], [2.373, 1.749, 13.628], [9.849, 9.369, 12.37], [6.475, 7.06, 17.247], [5.717, 0.87, 17.948], [8.863, 1.682, 13.233]]}, "run_times": ["melt and quench of 2 cells with the learned potential PET-MAD, 64 runs (165 atoms): 2,324 to 6,083 s each on 4 vCPUs (AMD EPYC, Intel Xeon).", "r²SCAN relaxation, 128 runs (165 atoms): 109 to 715 s each on 16 vCPUs (AMD EPYC, Intel Xeon).", "HSE06 single point, 4 runs (165 atoms): 461 to 932 s each on 16 vCPUs (AMD EPYC, Intel Xeon)."]}